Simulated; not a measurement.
{"formula": "MnCr2S4", "space_group": "Fd-3m", "property": "effective masses", "method": {"name": "r²SCAN without spin–orbit coupling or phonons, as the bare bands' conductivity masses, averaged over each edge's carriers at 300 K", "program": "The DFT code and BoltzTraP2 26.3.1"}, "notes": ["The distance to the next band is the least at one k-point, among the states within 0.1 eV of the edge.", "A density-of-states mass is that of one band with both spins which would hold as many carriers.", "The moments are held in their order, which a real crystal may have lost at 300 K. Another order, even of nearly the same energy, can halve or double a heavy mass.", "The remaining notes are on the crystal's structure and ground state.", "r²SCAN can choose the wrong magnetic order, or give one to a crystal that really has none."], "caution": "Some of these results are doubtful; see the notes after them.", "structure": {"origin_choice": 2, "cell": {"a": 10.105}, "sites": [["Mn", "8a", 0.125, 0.125, 0.125], ["Cr", "16d", 0.5, 0.5, 0.5], ["S", "32e", 0.2612, 0.2612, 0.2612]], "relaxed_in": "r²SCAN", "starting_structure": "a measured one from the Crystallography Open Database"}, "values": {"electron_mass_mₑ": 0.91, "electron_density_of_states_mass_mₑ": 1.4, "effective_density_of_conduction_states_at_300_K_per_cm3": 4.1e+19, "conduction_bottom_at": "X", "distance_to_the_next_conduction_band_of_its_spin_eV": 0.04, "distance_to_the_conduction_bottom_of_the_other_spin_eV": 0.18, "hole_mass_mₑ": 3.3, "hole_density_of_states_mass_mₑ": 11, "effective_density_of_valence_states_at_300_K_per_cm3": 9.4e+20, "valence_top_at": "Γ", "distance_to_the_next_valence_band_of_its_spin_eV": 0.0, "distance_to_the_valence_top_of_the_other_spin_eV": 0.0}, "ground_state": {"method": "r²SCAN", "program": "dft", "energy_above_hull_meV_per_atom": 0, "magnetic_order": "ferrimagnetic"}, "notes_on_the_results": {"notes": ["Three bands of one spin meet at the valence top.", "The remaining notes are on the crystal's structure and ground state.", "Without a U, the gap in r²SCAN of a compound with moments on an open d shell can be several times too narrow."], "on_the_method": {"known_error": "We have no test on magnets or on bands as narrow as its holes', whose masses depend strongly on the functional, and whose real carriers often hop as small polarons."}}, "run_times": {"this_property": ["r²SCAN single point with band energies, 6 runs (14 atoms, 6×6×6 k-mesh, spin-polarised): from 20 s (bands at 16 k-points) to 1.7 min (bands at 320 k-points) on 16 vCPUs, summing to 5.3 min.", "BoltzTraP2, band interpolation and Boltzmann transport (14 atoms, 15 bands, 427 irreducible k-points): 14 s on 4 vCPUs (Intel Xeon).", "Together these used 86 vCPU-minutes."]}}